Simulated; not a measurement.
{"formula": "KMnBrCl2", "space_group": "P4/mmm", "property": "electric field gradients and quadrupole couplings", "method": {"name": "r²SCAN+U+rVV10 (U = 1.7 eV on Mn)", "program": "dft", "known_error": "In our tests on 74 crystals, none a known magnet or with a U, 83 quadrupole couplings lay typically 10% from the measured ones, but small ones can be far off, and in four salts with nearly degenerate d orbitals Fe's Mössbauer splittings were mostly 1.6 to 3 times too large."}, "notes": ["The gradients are for atoms at rest. Vzz is the tensor's principal value of largest size. A coupling is the size of eQVzz/h, for the isotope's tabulated quadrupole moment Q (Stone, IAEA, INDC(NDS)-0833, 2021).", "The gradients are those of the magnetic state, whose order, uneven filling of the orbitals or slight distortion can give a site a gradient or an asymmetry that the structure's symmetry forbids. Where it makes a site's atoms differ, the largest is given. An NQR line leaves out the hyperfine field of that order, which would split it.", "The remaining notes are on the crystal's structure and ground state.", "In our tests on five chlorides and bromides, the gap in r²SCAN with a U was up to 1.5 eV too narrow.", "r²SCAN+U+rVV10 can choose the wrong magnetic order, or give one to a crystal that really has none."], "structure": {"cell": {"a": 4.992, "c": 5.357}, "sites": [["K", "1a", 0, 0, 0], ["Mn", "1d", 0.5, 0.5, 0.5], ["Br", "1c", 0.5, 0.5, 0], ["Cl", "2e", 0, 0.5, 0.5]], "relaxed_in": "r²SCAN+U+rVV10 (U = 1.7 eV on Mn)", "starting_structure": "a calculated one from the Alexandria database"}, "values": {"sites": {"K": {"Vzz_1e21_V_per_m2": 0.37, "asymmetry": 0.0, "isotope": "39K", "quadrupole_coupling_size_MHz": 0.535, "highest_NQR_line_MHz": 0.268}, "Mn": {"Vzz_1e21_V_per_m2": 1.73, "asymmetry": 0.0, "isotope": "55Mn", "quadrupole_coupling_size_MHz": 13.8, "highest_NQR_line_MHz": 4.14}, "Br": {"Vzz_1e21_V_per_m2": 17.8, "asymmetry": 0.0, "isotope": "79Br", "quadrupole_coupling_size_MHz": 133, "highest_NQR_line_MHz": 66.4}, "Cl": {"Vzz_1e21_V_per_m2": 9.98, "asymmetry": 0.09, "Vzz_axis": "at right angles to c (towards a neighbouring Mn)", "isotope": "35Cl", "quadrupole_coupling_size_MHz": 19.7, "highest_NQR_line_MHz": 9.87}}}, "ground_state": {"method": "r²SCAN+U+rVV10", "program": "dft", "energy_above_hull_meV_per_atom": 40, "magnetic_order": "antiferromagnetic"}, "notes_on_the_results": {"notes": ["Among the atoms of Cl, Vzz lies along 2 different directions.", "By Löwdin's projections, Cl's p orbital along the axis of Vzz holds 1.81 electrons, and the two across it 1.95 each on average. These counts move charge from anions to cations, so they compare only between sites with like neighbours, and to about 0.03 electron. In our tests an imbalance of under 0.2 electron followed the gradient poorly."]}, "run_times": {"this_property": ["r²SCAN+U+rVV10 single point with electric field gradients (10 atoms, 144 k-points, spin-polarised): 37 s on 4 vCPUs (Intel Xeon).", "r²SCAN+U+rVV10 single point (10 atoms, 144 k-points, spin-polarised): 43 s on 4 vCPUs (Intel Xeon).", "Together these used 5.3 vCPU-minutes."]}}